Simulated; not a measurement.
{"formula": "Y4Mg3Rh2", "space_group": "P2/m", "property": "plasma frequency and Fermi velocity", "method": {"name": "r²SCAN", "program": "The DFT code and BoltzTraP2 26.3.1", "known_error": "In our tests on 28 metals, its plasma frequencies missed the measured ones by 13% in the median and were mostly too high, most of all in the magnets Fe and FeSn, at 1.7 and 2.6 times the measured."}, "notes": ["BoltzTraP2 interpolated the bands from 5212 irreducible k-points. The sums over the Fermi surface are at 300 K, without spin–orbit coupling. The plasma frequency is Drude's, unscreened. All electrons are taken to have one mean free path λ, which isn't calculated. Correlations that make electrons heavier are left out."], "structure": {"cell": {"a": 7.589, "b": 3.721, "c": 8.293, "beta": 107.03}, "sites": [["Y", "2m", 0.0798, 0, 0.7185], ["Y", "2m", 0.3964, 0, 0.1703], ["Mg", "1b", 0, 0.5, 0], ["Mg", "2n", 0.3001, 0.5, 0.51], ["Rh", "2n", 0.3274, 0.5, 0.8773]], "relaxed_in": "r²SCAN", "starting_structure": "a calculated one, made by putting other elements into a structure from the Materials Project or the Crystallography Open Database and relaxing it with the learned potential PET-OMat"}, "values": {"plasma_frequency_eV": 3.12, "rms_fermi_velocity_1e5_m_per_s": 3.52, "resistivity_times_mean_free_path_1e-16_ohm_m2": 19.0, "lowest_plasma_frequency_eV": 2.82, "highest_plasma_frequency_eV": 3.48, "resistivity_times_mean_free_path_along_best_axis_1e-16_ohm_m2": 16.7, "resistivity_times_mean_free_path_along_worst_axis_1e-16_ohm_m2": 21.3}, "ground_state": {"method": "r²SCAN", "program": "dft", "energy_above_hull_meV_per_atom": 21, "magnetic_order": "none"}, "notes_on_the_results": {"notes": ["The plasma frequency is 3.48 eV along b, 3.03 at 9° from [101] and 2.82 at 4° from [10−1], with a root mean square of 3.12. On their own k-mesh, these sums have 0.75 states per eV and atom at the Fermi level.", "The resistivity times λ is 16.7 × 10⁻¹⁶ Ω m² along b, 19.5 at 17° from [101] and 21.3 at 12° from [10−1], with a harmonic mean of 19.0."]}, "run_times": {"this_property": ["r²SCAN single point with band energies, 12 runs (9 atoms, 192 k-points): from 10 s (bands at 100 k-points) to 39 s (bands at 1,738 k-points) on 16 vCPUs (AMD EPYC), summing to 4.2 min.", "BoltzTraP2, band interpolation and Boltzmann transport, 4 runs (9 atoms, 7 bands): from 2 s (100 irreducible k-points) to 15 s (1,900 irreducible k-points) on 4 vCPUs (AMD EPYC), summing to 24 s.", "BoltzTraP2, band interpolation and Boltzmann transport (9 atoms, 7 bands, 5,212 irreducible k-points): 63 s on 32 vCPUs (AMD EPYC).", "Together these used 1.7 vCPU-hours."]}}